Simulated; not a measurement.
{"formula": "Sr3ErRhO6", "space_group": "R-3c", "property": "phonon spectrum", "method": {"name": "harmonic phonons by finite displacements in r²SCAN", "program": "Our DFT code for the forces and phonopy 4.13 for the interpolation, with our own scripts for the force constants and sums", "known_error": "In our tests of r²SCAN on insulators without moments, the highest optical frequency at Γ, without any longitudinal shift, was typically 1.3% from the measured one (91 crystals) and the entropy at 298 K 1.2% (62), with nine in ten within about 6 and 4%, but one soft polar mode was 30% too low."}, "notes": ["The force constants are from frozen waves at 4 distinct wavevectors, on a superlattice that is at least 13 Å across.", "The LO–TO splitting is from Born charges and ε∞ found by perturbation theory in our DFT code with r²SCAN.", "The optical frequencies at Γ are without the shift of the longitudinal modes.", "The sums over the modes are given whether or not the crystal survives to each temperature, and leave out anharmonicity and thermal expansion.", "The sums also lack the part of the 4f electrons that are held in the core.", "An instability between the calculated wavevectors could be missed, as could a weak one to a uniform strain.", "The Debye temperature is that of a Debye spectrum with the same mean frequency, and can lie far from the usual one, which rests on the sound waves.", "The dispersion's lines are in the reciprocal axes of the conventional cell, and run from Γ up to the wave that doubles the primitive cell. A point with * is interpolated, which is least sure for the lowest branches, and can make a real mode imaginary. At ζ = 0 the longitudinal modes have their shift for that direction.", "Wavevectors q are in the reciprocal axes of the conventional cell.", "Our tests of these vibrations against measurement had no crystal with a partly filled 4f shell in the core.", "The remaining notes are on the crystal's structure and ground state.", "Er is calculated as trivalent, with its 4f electrons held in the core, so their moment and levels are left out. Its PAW file is pslibrary's, regenerated with an added f projector that was set by agreement with VASP.", "The gap in r²SCAN is usually too narrow, but the 4f levels that are left out, above all Pr's and Tb's, can really lie inside a wide gap, and make the real one narrower still."], "values": {"has_imaginary_modes": false, "highest_frequency_cm-1": 604, "optical_frequencies_at_gamma_cm-1": [96, 96, 112, 113, 120, 120, 123, 126, 126, 132, 142, 146, 146, 155, 155, 161, 161, 170, 170, 170, 186, 189, 189, 201, 201, 212, 218, 226, 228, 248, 264, 264, 287, 310, 310, 318, 318, 351, 351, 372, 372, 382, 382, 388, 388, 388, 401, 415, 415, 461, 489, 490, 493, 493, 524, 524, 531, 531, 540, 544, 544, 557, 587], "highest_longitudinal_frequency_at_gamma_cm-1": 604, "frequencies_at_zone_boundary_cm-1": {"q = (1/2, 0, 1/2)": [66, 66, 76, 76, 114, 114, 118, 118, 127, 127, 129, 129, 136, 136, 139, 139, 143, 143, 159, 159, 168, 168, 184, 184, 189, 189, 197, 197, 201, 201, 248, 248, 267, 267, 271, 271, 298, 298, 336, 336, 348, 348, 380, 380, 384, 384, 389, 389, 400, 400, 415, 415, 487, 487, 503, 503, 511, 511, 520, 520, 535, 535, 575, 575, 579, 579], "q = (0, 1/2, 1)": [76, 87, 91, 105, 107, 107, 109, 112, 117, 120, 129, 131, 135, 136, 145, 148, 148, 157, 163, 166, 172, 173, 177, 183, 184, 185, 186, 193, 194, 205, 232, 232, 243, 270, 271, 282, 293, 313, 318, 346, 347, 353, 361, 377, 380, 384, 395, 402, 404, 405, 410, 432, 485, 492, 495, 503, 508, 516, 519, 527, 548, 548, 555, 558, 588, 590], "q = (0, 0, 3/2)": [104, 104, 104, 104, 112, 112, 119, 119, 121, 121, 121, 121, 137, 137, 137, 137, 165, 165, 168, 168, 168, 168, 171, 171, 180, 180, 180, 180, 188, 188, 239, 239, 264, 264, 264, 264, 295, 295, 347, 347, 347, 347, 374, 374, 374, 374, 402, 402, 402, 402, 407, 407, 498, 498, 506, 506, 506, 506, 530, 530, 562, 562, 562, 562, 574, 574]}, "dispersion_cm-1": {"(ζ, 0, 0)": {"ζ = 0": [0, 0, 0, 96, 96, 112, 113, 120, 120, 123, 126, 126, 132, 142, 146, 146, 155, 155, 161, 162, 170, 170, 183, 186, 189, 201, 201, 212, 218, 226, 228, 239, 248, 264, 264, 287, 310, 315, 318, 318, 351, 359, 372, 372, 382, 382, 388, 388, 388, 401, 415, 420, 461, 489, 490, 493, 514, 524, 524, 531, 540, 544, 544, 557, 587, 604], "ζ = 3/4*": [79, 81, 90, 94, 110, 113, 113, 115, 118, 123, 128, 128, 131, 144, 144, 148, 151, 157, 163, 168, 169, 172, 173, 178, 180, 184, 188, 192, 195, 210, 233, 234, 243, 258, 277, 281, 304, 306, 325, 340, 349, 350, 374, 378, 379, 387, 388, 394, 404, 406, 411, 427, 483, 493, 497, 504, 513, 514, 514, 531, 547, 549, 557, 560, 584, 588], "ζ = 3/2": [76, 87, 91, 105, 107, 107, 109, 112, 117, 120, 129, 131, 135, 136, 145, 148, 148, 157, 163, 166, 172, 173, 177, 183, 184, 185, 186, 193, 194, 205, 232, 232, 243, 270, 271, 282, 293, 313, 318, 346, 347, 353, 361, 377, 380, 384, 395, 402, 404, 405, 410, 432, 485, 492, 495, 503, 508, 516, 519, 527, 548, 548, 555, 558, 588, 590]}, "(ζ, ζ, 0)": {"ζ = 0": [0, 0, 0, 96, 96, 112, 113, 120, 120, 123, 126, 126, 132, 142, 146, 146, 155, 155, 161, 162, 170, 170, 183, 186, 189, 201, 201, 212, 218, 226, 228, 239, 248, 264, 264, 287, 310, 315, 318, 318, 351, 359, 372, 372, 382, 382, 388, 388, 388, 401, 415, 420, 461, 489, 490, 493, 514, 524, 524, 531, 540, 544, 544, 557, 587, 604], "ζ = 1/3*": [59, 68, 93, 103, 106, 107, 109, 115, 119, 123, 128, 130, 135, 135, 139, 143, 152, 158, 167, 168, 170, 170, 179, 180, 187, 189, 189, 197, 200, 219, 231, 232, 246, 267, 271, 276, 298, 317, 319, 342, 343, 353, 362, 378, 381, 383, 391, 394, 405, 407, 409, 425, 479, 494, 496, 503, 514, 515, 519, 520, 538, 550, 556, 558, 589, 594], "ζ = 1/2": [76, 87, 91, 105, 107, 107, 109, 112, 117, 120, 129, 131, 135, 136, 145, 148, 148, 157, 163, 166, 172, 173, 177, 183, 184, 185, 186, 193, 194, 205, 232, 232, 243, 270, 271, 282, 293, 313, 318, 346, 347, 353, 361, 377, 380, 384, 395, 402, 404, 405, 410, 432, 485, 492, 495, 503, 508, 516, 519, 527, 548, 548, 555, 558, 588, 590]}, "(0, 0, ζ)": {"ζ = 0": [0, 0, 0, 96, 96, 112, 114, 120, 120, 123, 126, 126, 134, 142, 146, 146, 155, 155, 161, 161, 170, 170, 170, 186, 189, 189, 201, 201, 212, 218, 228, 246, 264, 264, 279, 287, 310, 310, 318, 318, 351, 351, 372, 372, 382, 382, 388, 388, 388, 415, 415, 442, 489, 490, 493, 493, 524, 524, 531, 531, 540, 544, 544, 557, 574, 587], "ζ = 3/4*": [68, 68, 97, 97, 98, 109, 113, 113, 122, 122, 128, 134, 136, 139, 139, 147, 152, 152, 164, 165, 165, 174, 176, 176, 177, 177, 192, 197, 199, 199, 237, 250, 256, 256, 271, 296, 296, 303, 332, 332, 354, 354, 378, 378, 387, 387, 390, 390, 402, 402, 407, 435, 482, 493, 493, 503, 508, 513, 513, 536, 536, 558, 566, 566, 568, 584], "ζ = 3/2": [104, 104, 104, 104, 112, 112, 119, 119, 121, 121, 121, 121, 137, 137, 137, 137, 165, 165, 168, 168, 168, 168, 171, 171, 180, 180, 180, 180, 188, 188, 239, 239, 264, 264, 264, 264, 295, 295, 347, 347, 347, 347, 374, 374, 374, 374, 402, 402, 402, 402, 407, 407, 498, 498, 506, 506, 506, 506, 530, 530, 562, 562, 562, 562, 574, 574]}}, "density_of_states": {"bin_width_cm-1": 40, "percent_of_modes": [0, 2, 11, 15, 16, 4, 6, 4, 6, 10, 5, 0, 10, 6, 5, 0]}, "mean_frequency_cm-1": 291, "mean_frequency_by_element_cm-1": {"Sr": 145, "Er": 153, "Rh": 253, "O": 393}, "debye_temperature_of_the_mean_frequency_K": 558, "widest_gap_cm-1": 19, "branch_groups": [{"branches": 52, "range_cm-1": [0, 442], "kinetic_energy_percent": {"O": 44, "Sr": 34, "Er": 11}}, {"branches": 14, "range_cm-1": [461, 604], "kinetic_energy_percent": {"O": 93}}], "zero_point_energy_meV_per_atom": 54.1, "vibrational_free_energy_meV_per_atom": {"50 K": 54, "100 K": 52, "200 K": 41, "298 K": 21, "600 K": -78, "1000 K": -266}, "vibrational_entropy_J_per_K_mol_atoms": {"50 K": 1.5, "100 K": 6.0, "200 K": 15.4, "298 K": 23.0, "600 K": 38.7, "1000 K": 51.1}, "isochoric_heat_capacity_J_per_K_mol_atoms": {"50 K": 3.7, "100 K": 9.8, "200 K": 17.3, "298 K": 20.7, "600 K": 23.7, "1000 K": 24.5}, "isochoric_specific_heat_at_298_K_J_per_g_K": 0.362, "mean_on_site_force_constant_N_per_m": {"Sr": 120, "Er": 302, "Rh": 497, "O": 160}, "rms_displacement_along_one_axis_at_298_K_Å": {"Sr": 0.074, "Er": 0.061, "Rh": 0.055, "O": 0.081}, "rms_displacement_along_one_axis_at_0_K_Å": {"Sr": 0.038, "Er": 0.029, "Rh": 0.029, "O": 0.056}, "rms_displacement_by_axis_at_298_K_Å": {"Sr": {"c": 0.074, "perpendicular to c": 0.074}, "Er": {"c": 0.057, "perpendicular to c": 0.064}, "Rh": {"c": 0.051, "perpendicular to c": 0.057}, "O": {"c": 0.074, "perpendicular to c": 0.084}}}, "structure": {"cell": {"a": 9.762, "c": 11.264}, "sites": [["Sr", "18e", 0.3694, 0, 0.25], ["Er", "6a", 0, 0, 0.25], ["Rh", "6b", 0, 0, 0], ["O", "36f", 0.022, 0.1778, 0.3863]], "relaxed_in": "r²SCAN", "starting_structure": "a calculated one from the Materials Project"}, "ground_state": {"method": "r²SCAN", "program": "our DFT code", "energy_above_hull_meV_per_atom": 0, "magnetic_order_without_4f_moments": "none"}, "notes_on_the_results": {"notes": ["The zone's boundary is listed only where a wave doubles the cell. The softest mode there has 38% of its kinetic energy on Sr, 36% on Er, 14% on O and 11% on Rh, and moves the atoms mostly perpendicular to c. Er moves furthest."]}, "run_times": {"this_property": ["Our DFT code, r²SCAN single point (22 atoms, 4×4×4 k-mesh): 23 s on 4 vCPUs (AMD EPYC).", "Our DFT code, r²SCAN single point, 56 runs: from 15 s (22 atoms, 4×4×4 k-mesh) to 54 s (44 atoms, 32 k-points) on 16 vCPUs (AMD EPYC), summing to 35 min.", "Our DFT code, r²SCAN DFPT permittivity and Born charges with their ground state (22 atoms, 54 k-points, 96-point k-mesh for the field's response in a reduced basis): 2.7 min on 16 vCPUs (AMD EPYC).", "phonopy, phonon spectrum and thermal properties from given force constants (22 atoms): 3 s on 4 vCPUs (AMD EPYC).", "phonopy, phonon density of states from given force constants (22 atoms): 2 s on 4 vCPUs (AMD EPYC).", "phonopy, phonon dispersion from given force constants (22 atoms): 2 s on 4 vCPUs (AMD EPYC).", "Together these used 10 vCPU-hours."]}}